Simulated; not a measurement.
{"formula": "La4CoAg", "space_group": "C2/c", "property": "plasma frequency and Fermi velocity", "method": {"name": "r²SCAN", "program": "The DFT code and BoltzTraP2 26.3.1", "known_error": "In our tests on 28 metals, its plasma frequencies missed the measured ones by 13% in the median and were mostly too high, most of all in the magnets Fe and FeSn, at 1.7 and 2.6 times the measured."}, "notes": ["BoltzTraP2 interpolated the bands from 3431 irreducible k-points. The sums over the Fermi surface are at 300 K, without spin–orbit coupling. The plasma frequency is Drude's, unscreened. All electrons are taken to have one mean free path λ, which isn't calculated. Correlations that make electrons heavier are left out.", "These are the figures of the magnetic order that is given, and can change much with that order.", "The remaining notes are on the crystal's structure and ground state.", "r²SCAN puts the magnetic metals Cr, Fe and Co too low in energy beside many of their compounds, so one that has been made can seem unstable, most of all where that element is among its competing phases.", "r²SCAN can give a metal moments that are too large, or that the real one lacks, and can choose the wrong order."], "structure": {"cell": {"a": 8.973, "b": 14.249, "c": 6.424, "beta": 119.78}, "sites": [["La", "8f", 0.1166, 0.1878, 0.0839], ["La", "8f", 0.2355, 0.4366, 0.333], ["Co", "4e", 0, 0.0142, 0.25], ["Ag", "4e", 0, 0.6215, 0.25]], "relaxed_in": "r²SCAN", "starting_structure": "a calculated one from the Alexandria database"}, "values": {"plasma_frequency_eV": 2.03, "rms_fermi_velocity_1e5_m_per_s": 2.28, "resistivity_times_mean_free_path_1e-16_ohm_m2": 29.5, "lowest_plasma_frequency_eV": 1.82, "highest_plasma_frequency_eV": 2.19, "resistivity_times_mean_free_path_along_best_axis_1e-16_ohm_m2": 25.7, "resistivity_times_mean_free_path_along_worst_axis_1e-16_ohm_m2": 35.7, "spin_polarisation_of_current_percent": 13}, "ground_state": {"method": "r²SCAN", "program": "dft", "energy_above_hull_meV_per_atom": 54, "magnetic_order": "ferromagnetic"}, "notes_on_the_results": {"notes": ["The plasma frequency is 2.19 eV at 9° from a, 2.05 at 9° from the normal to the ab plane and 1.82 along b, with a root mean square of 2.03.", "The resistivity times λ is 25.7 × 10⁻¹⁶ Ω m² at 5° from a, 28.9 at 5° from the normal to the ab plane and 35.7 along b, with a harmonic mean of 29.5.", "The mean plasma frequency is 1.53 eV for the majority spin and 1.33 eV for the minority spin, which add in squares. In these sums the two spins have 0.45 and 0.44 states per eV and atom, with root-mean-square velocities of 2.41 and 2.14 × 10⁵ m/s. With one relaxation time, the current's spin polarisation is 13%, in favour of the majority spin."]}, "run_times": {"this_property": ["r²SCAN single point with band energies, 14 runs (12 atoms, 384 k-points, spin-polarised): from 1.8 min (bands at 320 k-points) to 6.5 min (bands at 647 k-points) on 16 vCPUs, summing to 58 min.", "BoltzTraP2, band interpolation and Boltzmann transport, 4 runs (12 atoms): from 4 s (19 bands, 455 irreducible k-points) to 8 s (19 bands, 1,294 irreducible k-points) on 4 vCPUs (AMD EPYC), summing to 22 s.", "BoltzTraP2, band interpolation and Boltzmann transport (12 atoms, 19 bands, 3,431 irreducible k-points): 39 s on 32 vCPUs (AMD EPYC).", "Together these used 16 vCPU-hours."]}}